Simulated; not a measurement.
{"series": "H beside N on the Si site of Si in a stack of SiO₂ on Si(001) (model 2), by its depth at interface 1, Si(001) under SiO₂", "what_changes": "its depth, and with it the local bonds and strain, which differ from site to site", "about": "These values are gathered from the members' own records, and the series may have further members that aren't given here. A pair of members is compared in the methods that have both. The methods disagree on it if two put it in opposite orders, each by more than any stated margin, and it's otherwise too close to tell if one is within that margin. Signs are counted likewise. A percentage is null where the mean size is within the margin. Agreement between methods doesn't show that they're right.", "quantities": [{"quantity": "the binding energy against the free atoms or radicals, in eV, with the Fermi level at mid-gap in Si", "methods_and_checks": ["Plane-wave PAW DFT, with waves that fade out about a cutoff of 510 eV and end at 561, the one k-point (¼, ¼, ¼) and 0.01 eV of Gaussian smearing. The meta-GGA r²SCAN and the screened hybrid HSE06 each relaxed all the atoms, at a fixed lattice. The learned potential PET-MAD proposed the forms. Each defect is in its lowest held charge, and a group such as OH is whole unless a note says otherwise. A layer's band edges are calculated apart, in the same functional on a k-mesh, and lined up by the potential at its inner atoms. They are the bulk material's, and lack a thin layer's confinement, though a monolayer's are those of the lone sheet. A crystal's have r²SCAN's shift from spin–orbit coupling, which nothing else has, and a glass's lie in the tails of its bands. Against 10 measured activation energies of H₂'s reaction with dangling bonds and of the H's loss, with zero-point terms, HSE06 was 0.35 eV off on average (16% of their size). That missed our marks, but beat predicting no change between like cases. The others' mean misses were: HISS 0.36 eV (17%), r²SCAN 0.39 eV (18%). At the Si and Ge of a channel, its barriers counted from H₂ in the gas were on average 0.33 eV too low (21%), and its energies to free an H atom 0.48 eV too high (18%). Some of the measured barriers count from H₂ dissolved in the oxide, which could move that first error by 0.1 eV (6%) either way. Those are all in Si, SiGe, SiC or SiO₂, and no other material's, passivant's or step's energy was checked. r²SCAN's anharmonic X–H stretches were on average 2.6% from 12 measured ones, some of them on free surfaces. That failed our check, as it did no better between like cases than predicting no change. Against 10 measured levels of dangling bonds at Si and SiC under SiO₂, HSE06 was 0.58 eV off on average (28% of the gap). That failed our check, as it did no better between like cases than predicting no change. On Si its +1/0 levels were on average 0.31 eV too low (28%), and its 0/−1 levels 0.13 eV too high (12%). On SiC those of a C adatom over a second-layer C, which may not be the measured centre, were 2.01 eV too high (62%). Against 46 measured levels of main-group defects in bulk crystals, placed in the middle of such stacks' channels, HSE06 gave a value for 43, and was 0.13 eV off on average (7% of the gap). That missed our marks, but beat predicting no change between like cases. Against 24 measured levels of transition metals placed likewise, HSE06 was 0.18 eV off on average (13% of the gap). That passed our check. Against 9 measured levels in insulators, which are less surely assigned, HSE06 gave a value for 7, and was 0.54 eV off on average (8% of the insulator's calculated gap), mostly too low. That missed our marks, but beat predicting no change between like cases. Against 36 measured valence offsets at insulators, HSE06 was 0.73 eV off on average (36% of their size), mostly too low. That missed our marks, but beat predicting no change between like cases. HSE06's isotropic hyperfine couplings were a median of 22% from 9 measured ones. That missed our marks, but beat predicting no change between like cases. For SiO₂ on Si(001) (model 2), the HSE06 barrier for holes from Si into amorphous SiO₂, as a mean over its interfaces, is 0.73 eV (16%) under the median of 4 laboratories' measurements. For SiO₂ on Si(001) (model 2), the HSE06 barrier for electrons from the valence edge of Si into amorphous SiO₂, as a mean over its interfaces, is 0.51 eV (12%) under the median of 2 laboratories' measurements. "], "members": [{"member": "at a depth of -0.8 Å (Si122, which was bonded to three O and one Si)", "note": "At mid-gap HSE06 has the charge +1 when bare, and 0 with the passivant. Bare: In HSE06 these atoms have left their sites in the clean stack, by up to 3.5 Å: in charge +1, 0 and −1, N258, O179 and O255. The energies and levels of such a charge include that rearrangement. Bare: In HSE06's charge +1 the defect's rebonding has left Si127 short of a bond, about 6 Å away and 1.2 Å into the Si from interface 1, Si(001) under SiO₂. A carrier on such an atom counts as staying at the defect, but the place given and the model of the images don't follow it there. With the passivant: In HSE06 these atoms have left their sites in the clean stack, by up to 3.5 Å: in charge +2 and +1, N258, Si168, O221 and O255; in charge 0, −1 and −2, N258 and O179. The energies and levels of such a charge include that rearrangement. With the passivant: In HSE06's charge +2 and +1 the defect's rebonding has left Si127 short of a bond, about 6 Å away and 1.0 Å into the Si from interface 1, Si(001) under SiO₂. In charge +1 an unpaired electron is centred there. A carrier on such an atom counts as staying at the defect, but the place given and the model of the images don't follow it there. ", "HSE06": 3.89, "HISS": 3.92, "r²SCAN": 3.88}, {"member": "at a depth of 3.1 Å (Si114, which was bonded to four Si)", "note": "Bare: In charge +1 the atoms ended in different forms in HSE06 and r²SCAN, so part of their difference is one of structure.", "HSE06": 3.13, "HISS": 3.19, "r²SCAN": 3.14}, {"member": "at a depth of 8.3 Å (Si74, which was bonded to four Si)", "note": "In HSE06's charge 0 the passivant isn't bonded to N258, as it is in the rest. A level between the two sorts moves the passivant, which may have a barrier.", "HSE06": 2.95, "HISS": 3.02, "r²SCAN": 2.96}], "agreement": {"margin": 0.05, "all methods": {"on_each_member's_sign": {"agree": 3, "disagree": 0}, "on_each_pair's_order": {"agree": 3, "disagree": 0}}, "HISS against HSE06": {"on_each_member's_sign": {"agree": 3, "disagree": 0}, "on_each_pair's_order": {"agree": 3, "disagree": 0}, "mean_difference": 0.0533, "mean_absolute_difference_as_percent_of_the_mean_size": 1.6, "mean_absolute_difference_in_changes_between_members_as_percent_of_their_mean_size": 4.3}, "r²SCAN against HSE06": {"on_each_member's_sign": {"agree": 3, "disagree": 0}, "on_each_pair's_order": {"agree": 3, "disagree": 0}, "mean_difference": 0.00333, "mean_absolute_difference_as_percent_of_the_mean_size": 0.3, "mean_absolute_difference_in_changes_between_members_as_percent_of_their_mean_size": 2.1}}}, {"quantity": "the energy that passivation takes up, in eV, with atoms exchanged with their elements and the Fermi level at mid-gap in Si", "methods_and_checks": ["Plane-wave PAW DFT, with waves that fade out about a cutoff of 510 eV and end at 561, the one k-point (¼, ¼, ¼) and 0.01 eV of Gaussian smearing. The meta-GGA r²SCAN and the screened hybrid HSE06 each relaxed all the atoms, at a fixed lattice. The learned potential PET-MAD proposed the forms. Each defect is in its lowest held charge, and a group such as OH is whole unless a note says otherwise. A layer's band edges are calculated apart, in the same functional on a k-mesh, and lined up by the potential at its inner atoms. They are the bulk material's, and lack a thin layer's confinement, though a monolayer's are those of the lone sheet. A crystal's have r²SCAN's shift from spin–orbit coupling, which nothing else has, and a glass's lie in the tails of its bands. Against 10 measured activation energies of H₂'s reaction with dangling bonds and of the H's loss, with zero-point terms, HSE06 was 0.35 eV off on average (16% of their size). That missed our marks, but beat predicting no change between like cases. The others' mean misses were: HISS 0.36 eV (17%), r²SCAN 0.39 eV (18%). At the Si and Ge of a channel, its barriers counted from H₂ in the gas were on average 0.33 eV too low (21%), and its energies to free an H atom 0.48 eV too high (18%). Some of the measured barriers count from H₂ dissolved in the oxide, which could move that first error by 0.1 eV (6%) either way. Those are all in Si, SiGe, SiC or SiO₂, and no other material's, passivant's or step's energy was checked. r²SCAN's anharmonic X–H stretches were on average 2.6% from 12 measured ones, some of them on free surfaces. That failed our check, as it did no better between like cases than predicting no change. Against 10 measured levels of dangling bonds at Si and SiC under SiO₂, HSE06 was 0.58 eV off on average (28% of the gap). That failed our check, as it did no better between like cases than predicting no change. On Si its +1/0 levels were on average 0.31 eV too low (28%), and its 0/−1 levels 0.13 eV too high (12%). On SiC those of a C adatom over a second-layer C, which may not be the measured centre, were 2.01 eV too high (62%). Against 46 measured levels of main-group defects in bulk crystals, placed in the middle of such stacks' channels, HSE06 gave a value for 43, and was 0.13 eV off on average (7% of the gap). That missed our marks, but beat predicting no change between like cases. Against 24 measured levels of transition metals placed likewise, HSE06 was 0.18 eV off on average (13% of the gap). That passed our check. Against 9 measured levels in insulators, which are less surely assigned, HSE06 gave a value for 7, and was 0.54 eV off on average (8% of the insulator's calculated gap), mostly too low. That missed our marks, but beat predicting no change between like cases. Against 36 measured valence offsets at insulators, HSE06 was 0.73 eV off on average (36% of their size), mostly too low. That missed our marks, but beat predicting no change between like cases. HSE06's isotropic hyperfine couplings were a median of 22% from 9 measured ones. That missed our marks, but beat predicting no change between like cases. For SiO₂ on Si(001) (model 2), the HSE06 barrier for holes from Si into amorphous SiO₂, as a mean over its interfaces, is 0.73 eV (16%) under the median of 4 laboratories' measurements. For SiO₂ on Si(001) (model 2), the HSE06 barrier for electrons from the valence edge of Si into amorphous SiO₂, as a mean over its interfaces, is 0.51 eV (12%) under the median of 2 laboratories' measurements. "], "members": [{"member": "at a depth of -0.8 Å (Si122, which was bonded to three O and one Si)", "note": "At mid-gap HSE06 has the charge +1 when bare, and 0 with the passivant. Bare: In HSE06 these atoms have left their sites in the clean stack, by up to 3.5 Å: in charge +1, 0 and −1, N258, O179 and O255. The energies and levels of such a charge include that rearrangement. Bare: In HSE06's charge +1 the defect's rebonding has left Si127 short of a bond, about 6 Å away and 1.2 Å into the Si from interface 1, Si(001) under SiO₂. A carrier on such an atom counts as staying at the defect, but the place given and the model of the images don't follow it there. With the passivant: In HSE06 these atoms have left their sites in the clean stack, by up to 3.5 Å: in charge +2 and +1, N258, Si168, O221 and O255; in charge 0, −1 and −2, N258 and O179. The energies and levels of such a charge include that rearrangement. With the passivant: In HSE06's charge +2 and +1 the defect's rebonding has left Si127 short of a bond, about 6 Å away and 1.0 Å into the Si from interface 1, Si(001) under SiO₂. In charge +1 an unpaired electron is centred there. A carrier on such an atom counts as staying at the defect, but the place given and the model of the images don't follow it there. ", "HSE06": -1.62, "HISS": -1.65, "r²SCAN": -1.55}, {"member": "at a depth of 3.1 Å (Si114, which was bonded to four Si)", "note": "Bare: In charge +1 the atoms ended in different forms in HSE06 and r²SCAN, so part of their difference is one of structure.", "HSE06": -0.87, "HISS": -0.93, "r²SCAN": -0.81}, {"member": "at a depth of 8.3 Å (Si74, which was bonded to four Si)", "note": "In HSE06's charge 0 the passivant isn't bonded to N258, as it is in the rest. A level between the two sorts moves the passivant, which may have a barrier.", "HSE06": -0.69, "HISS": -0.76, "r²SCAN": -0.63}], "agreement": {"margin": 0.05, "all methods": {"on_each_member's_sign": {"agree": 3, "disagree": 0}, "on_each_pair's_order": {"agree": 3, "disagree": 0}}, "HISS against HSE06": {"on_each_member's_sign": {"agree": 3, "disagree": 0}, "on_each_pair's_order": {"agree": 3, "disagree": 0}, "mean_difference": -0.0533, "mean_absolute_difference_as_percent_of_the_mean_size": 5.0, "mean_absolute_difference_in_changes_between_members_as_percent_of_their_mean_size": 4.3}, "r²SCAN against HSE06": {"on_each_member's_sign": {"agree": 3, "disagree": 0}, "on_each_pair's_order": {"agree": 3, "disagree": 0}, "mean_difference": 0.0633, "mean_absolute_difference_as_percent_of_the_mean_size": 6.0, "mean_absolute_difference_in_changes_between_members_as_percent_of_their_mean_size": 1.1}}}, {"quantity": "the level +1/0 with the passivant, in eV over the valence edge of Si", "methods_and_checks": ["Plane-wave PAW DFT, with waves that fade out about a cutoff of 510 eV and end at 561, the one k-point (¼, ¼, ¼) and 0.01 eV of Gaussian smearing. The meta-GGA r²SCAN and the screened hybrid HSE06 each relaxed all the atoms, at a fixed lattice. The learned potential PET-MAD proposed the forms. Each defect is in its lowest held charge, and a group such as OH is whole unless a note says otherwise. A layer's band edges are calculated apart, in the same functional on a k-mesh, and lined up by the potential at its inner atoms. They are the bulk material's, and lack a thin layer's confinement, though a monolayer's are those of the lone sheet. A crystal's have r²SCAN's shift from spin–orbit coupling, which nothing else has, and a glass's lie in the tails of its bands. Against 10 measured activation energies of H₂'s reaction with dangling bonds and of the H's loss, with zero-point terms, HSE06 was 0.35 eV off on average (16% of their size). That missed our marks, but beat predicting no change between like cases. The others' mean misses were: HISS 0.36 eV (17%), r²SCAN 0.39 eV (18%). At the Si and Ge of a channel, its barriers counted from H₂ in the gas were on average 0.33 eV too low (21%), and its energies to free an H atom 0.48 eV too high (18%). Some of the measured barriers count from H₂ dissolved in the oxide, which could move that first error by 0.1 eV (6%) either way. Those are all in Si, SiGe, SiC or SiO₂, and no other material's, passivant's or step's energy was checked. r²SCAN's anharmonic X–H stretches were on average 2.6% from 12 measured ones, some of them on free surfaces. That failed our check, as it did no better between like cases than predicting no change. Against 10 measured levels of dangling bonds at Si and SiC under SiO₂, HSE06 was 0.58 eV off on average (28% of the gap). That failed our check, as it did no better between like cases than predicting no change. On Si its +1/0 levels were on average 0.31 eV too low (28%), and its 0/−1 levels 0.13 eV too high (12%). On SiC those of a C adatom over a second-layer C, which may not be the measured centre, were 2.01 eV too high (62%). Against 46 measured levels of main-group defects in bulk crystals, placed in the middle of such stacks' channels, HSE06 gave a value for 43, and was 0.13 eV off on average (7% of the gap). That missed our marks, but beat predicting no change between like cases. Against 24 measured levels of transition metals placed likewise, HSE06 was 0.18 eV off on average (13% of the gap). That passed our check. Against 9 measured levels in insulators, which are less surely assigned, HSE06 gave a value for 7, and was 0.54 eV off on average (8% of the insulator's calculated gap), mostly too low. That missed our marks, but beat predicting no change between like cases. Against 36 measured valence offsets at insulators, HSE06 was 0.73 eV off on average (36% of their size), mostly too low. That missed our marks, but beat predicting no change between like cases. HSE06's isotropic hyperfine couplings were a median of 22% from 9 measured ones. That missed our marks, but beat predicting no change between like cases. For SiO₂ on Si(001) (model 2), the HSE06 barrier for holes from Si into amorphous SiO₂, as a mean over its interfaces, is 0.73 eV (16%) under the median of 4 laboratories' measurements. For SiO₂ on Si(001) (model 2), the HSE06 barrier for electrons from the valence edge of Si into amorphous SiO₂, as a mean over its interfaces, is 0.51 eV (12%) under the median of 2 laboratories' measurements. "], "members": [{"member": "at a depth of -0.8 Å (Si122, which was bonded to three O and one Si)", "note": "In HSE06 these two charges are never the lowest together. Bare: In HSE06 these atoms have left their sites in the clean stack, by up to 3.5 Å: in charge +1, 0 and −1, N258, O179 and O255. The energies and levels of such a charge include that rearrangement. Bare: In HSE06's charge +1 the defect's rebonding has left Si127 short of a bond, about 6 Å away and 1.2 Å into the Si from interface 1, Si(001) under SiO₂. A carrier on such an atom counts as staying at the defect, but the place given and the model of the images don't follow it there. With the passivant: In HSE06 these atoms have left their sites in the clean stack, by up to 3.5 Å: in charge +2 and +1, N258, Si168, O221 and O255; in charge 0, −1 and −2, N258 and O179. The energies and levels of such a charge include that rearrangement. With the passivant: In HSE06's charge +2 and +1 the defect's rebonding has left Si127 short of a bond, about 6 Å away and 1.0 Å into the Si from interface 1, Si(001) under SiO₂. In charge +1 an unpaired electron is centred there. A carrier on such an atom counts as staying at the defect, but the place given and the model of the images don't follow it there. ", "HSE06": -1.17, "HISS": -0.84, "TASK": -1.77, "r²SCAN": -1.31}, {"member": "at a depth of 8.3 Å (Si74, which was bonded to four Si)", "note": "In HSE06's charge 0 the passivant isn't bonded to N258, as it is in the rest. A level between the two sorts moves the passivant, which may have a barrier.", "HSE06": -0.39, "HISS": -0.26, "TASK": -0.85, "r²SCAN": -0.61}], "agreement": {"margin": 0.05, "HISS against HSE06": {"on_each_member's_sign": {"agree": 2, "disagree": 0}, "on_each_pair's_order": {"agree": 1, "disagree": 0}, "mean_difference": 0.23, "mean_absolute_difference_as_percent_of_the_mean_size": 29.5, "mean_absolute_difference_in_changes_between_members_as_percent_of_their_mean_size": 25.6}, "TASK against HSE06": {"on_each_member's_sign": {"agree": 2, "disagree": 0}, "on_each_pair's_order": {"agree": 1, "disagree": 0}, "mean_difference": -0.53, "mean_absolute_difference_as_percent_of_the_mean_size": 67.9, "mean_absolute_difference_in_changes_between_members_as_percent_of_their_mean_size": 17.9}, "r²SCAN against HSE06": {"on_each_member's_sign": {"agree": 2, "disagree": 0}, "on_each_pair's_order": {"agree": 1, "disagree": 0}, "mean_difference": -0.18, "mean_absolute_difference_as_percent_of_the_mean_size": 23.1, "mean_absolute_difference_in_changes_between_members_as_percent_of_their_mean_size": 10.3}}}]}